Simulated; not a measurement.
{"formula": "La4Cu6MnS10", "space_group": "P-1", "property": "the gap in a hybrid made for molecules, with unscreened exchange at long range", "method": {"name": "a long-range corrected hybrid, starting from the crystal as relaxed in r²SCAN", "program": "dft", "settings": {"hybrid": "CAM-B3LYP"}, "run_in": "CAM-B3LYP", "as_run": ["The DFT code calculated the crystal as relaxed in r²SCAN, with no atom moved and in its magnetic order, in CAM-B3LYP, which has 19% exact exchange at short range and 65% at long range, with parameters fitted to molecules."], "in_general": "CAM-B3LYP (Yanai et al., 2004) and LC-ωPBE (Vydrov and Scuseria, 2006) lack a crystal's screening. Spin–orbit coupling and zero-point motion are left out. Allowing for those, in our tests CAM-B3LYP's gaps were 1 to 3 eV too wide in semiconductors and main-group oxides, and LC-ωPBE's 4 to 5, reaching 5 and 7 with partly filled d shells. CAM-B3LYP was within about 1 eV in alkali halides and alkaline-earth fluorides. The DFT code gives the levels and the moments. Our own scripts find the band edges, taking levels between the k-mesh's points from a like hybrid of shorter range."}, "notes": ["The DFT code calculated the crystal as relaxed in r²SCAN, with no atom moved and in its magnetic order, in CAM-B3LYP, which has 19% exact exchange at short range and 65% at long range, with parameters fitted to molecules."], "structure": {"cell": {"a": 6.604, "b": 7.301, "c": 8.822, "alpha": 83.56, "beta": 74.3, "gamma": 89.86}, "sites": [["La", "2i", 0.2234, 0.426, 0.6722], ["La", "2i", 0.4421, 0.0899, 0.2523], ["Cu", "2i", 0.057, 0.8391, 0.5492], ["Cu", "2i", 0.1671, 0.4041, 0.0734], ["Cu", "2i", 0.2764, 0.7039, 0.1543], ["Mn", "1a", 0, 0, 0], ["S", "2i", 0.0293, 0.9142, 0.283], ["S", "2i", 0.1802, 0.4069, 0.3315], ["S", "2i", 0.1804, 0.6924, 0.9187], ["S", "2i", 0.372, 0.2056, 0.9258], ["S", "2i", 0.41, 0.7707, 0.4997]], "relaxed_in": "r²SCAN", "starting_structure": "a measured one from the Crystallography Open Database"}, "values": {"band_gap_by_CAM-B3LYP_in_eV": 5.29}, "notes_on_the_results": {"notes": ["Band gap (CAM-B3LYP): 5.29 eV, direct. That is in the zone of the magnetic cell, which is twice as large as the crystal's primitive cell and folds its bands. r²SCAN's own gap is 1.73 eV, and direct.", "Moments in CAM-B3LYP: Mn 4.44 (4.34 before) μB, with a net moment of 0.00 μB per formula unit."]}, "run_times": {"this_calculation": ["CAM-B3LYP single point (42 atoms, 8 k-points, spin-polarised): 15 min on 32 vCPUs (AMD EPYC).", "The DFT code, double-range-separated hybrid single point with band energies (42 atoms, 8 k-points, bands at 5 k-points, spin-polarised): 17 min on 32 vCPUs (AMD EPYC).", "Together these used 17 vCPU-hours."]}}